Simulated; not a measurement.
{"formula": "FeIrGa", "space_group": "P-62m", "property": "Mössbauer parameters", "of": {"nucleus": "193Ir"}, "method": {"name": "r²SCAN", "program": "dft", "known_error": "These runs use the DFT code's usual PAW data, as the ground state did."}, "notes": ["The hyperfine field rests on the calculated magnetic order, leaves out its orbital and dipolar parts, which can be as large, and isn't given as a value. It has hardly been tested at this nucleus, and may be several times off.", "Spin–orbit coupling is left out, which can move the gradients at and beside Ir. In our tests it moved some heavy elements' by next to nothing, and Bi's in Bi₂Se₃ by over half.", "The gradients are those of the magnetic state, whose order, uneven filling of the orbitals or slight distortion can give a site a gradient or an asymmetry that the structure's symmetry forbids.", "The remaining notes are on the crystal's structure and ground state.", "r²SCAN puts the magnetic metals Cr, Fe and Co too low in energy beside many of their compounds, so one that has been made can seem unstable, most of all where that element is among its competing phases.", "r²SCAN can give a metal moments that are too large, or that the real one lacks, and can choose the wrong order."], "values": {"sites": {"Ir1": {"isomer_shift_mm_per_s": -0.02, "quadrupole_splitting_mm_per_s": -0.9, "Vzz_1e21_V_per_m2": -5.81, "asymmetry": 0, "Vzz_axis": "along c (towards a neighbouring Ir)", "contact_hyperfine_field_T": null}, "Ir2": {"isomer_shift_mm_per_s": 0.22, "quadrupole_splitting_mm_per_s": -0.23, "Vzz_1e21_V_per_m2": -1.48, "asymmetry": 0, "Vzz_axis": "along c", "contact_hyperfine_field_T": null}}, "mean_isomer_shift_mm_per_s": 0.14}, "structure": {"cell": {"a": 7.158, "c": 2.84}, "sites": [["Fe", "3f", 0.3751, 0, 0], ["Ir", "1a", 0, 0, 0], ["Ir", "2d", "1/3", "2/3", 0.5], ["Ga", "3g", 0.7049, 0, 0.5]], "relaxed_in": "r²SCAN", "starting_structure": "a calculated one from the Alexandria database"}, "ground_state": {"method": "r²SCAN", "program": "dft", "energy_above_hull_meV_per_atom": 83, "magnetic_order": "ferromagnetic"}, "notes_on_the_results": {"notes": ["The parameters are for atoms at rest. Velocities are for the γ ray of 73 keV. The splitting has the sign of eQVzz, for the ground level's tabulated quadrupole moment Q of +751 mb (Stone, IAEA, INDC(NDS)-0833, 2021). A site's number counts its element's sites in the structure's order.", "At Ir1 the calculation gives a contact hyperfine field of +7.3 T, counted as positive along the crystal's net spin moment.", "At Ir2 the calculation gives a contact hyperfine field of −96.2 T, counted as positive along the crystal's net spin moment.", "By Löwdin's projections in the DFT code, Ir1's d orbitals hold 8.14 electrons, and dxy + dx²−y² − (dxz + dyz)/2 − dz² is +0.02, with z along the axis of Vzz; Ir2's d orbitals hold 8.14 electrons, and dxy + dx²−y² − (dxz + dyz)/2 − dz² is +0.02, with z along the axis of Vzz. These counts move charge from anions to cations, so they compare only between sites with like neighbours, and to about 0.03 electron. A positive imbalance makes Vzz more positive, but uneven p orbitals, which aren't counted, often outweigh it.", "The isomer shift is against Ir metal, from the density at the nucleus by a straight line that is fitted to the measured shifts of 7 sites. So few sites make the known error itself unsure, and five of them are complex ions, which we calculated in salts of our own choice."]}, "run_times": {"this_property": ["r²SCAN single point with electric field gradients (9 atoms, 4,176 k-points, spin-polarised): 1.8 min on 16 vCPUs (Intel Xeon).", "r²SCAN single point with electric field gradients on a coarser k-mesh as a check (9 atoms, 1,782 k-points, spin-polarised): 2.6 min on 4 vCPUs (Intel Xeon).", "r²SCAN single point (9 atoms, 833 k-points, spin-polarised): 2.3 min on 4 vCPUs (AMD EPYC).", "Together these used 48 vCPU-minutes."]}}